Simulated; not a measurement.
{"formula": "YAlTiO5", "space_group": "Pbam", "property": "Seebeck coefficient against doping and temperature", "of": {"carriers": "electrons"}, "method": {"name": "Boltzmann equation at a constant relaxation time, on r²SCAN's bands with spin–orbit coupling", "program": "The DFT code and BoltzTraP2 26.3.1", "known_error": "In our only tests with gaps over 1 eV in r²SCAN, on three oxides and TiCoSb, whose gaps reach 2.2 eV, it fell short of all 14 measured coefficients, typically by a third. Our checks add no k-points between the lines that a note describes, so a value can occasionally be off by several times what they show, above all where many bands cross near an edge, as in a supercell."}, "notes": ["Each mass is that of one parabolic band with as many electrons and the same conductivity or Seebeck coefficient.", "The values without an axis are for grains of all orientations side by side.", "While one sign of carrier conducts, the coefficient depends on how the relaxation time changes with energy, and not on its length. The second set of values has scattering in proportion to the density of states, which in doped crystals missed measurements by more, nearly always falling short, and sometimes had the wrong sign.", "The highest power factor is sought among the dopings of 10¹⁷ to 10²¹ per cm³ that give the coefficient the carriers' own sign, and leave the Fermi level within 0.5 eV of the gap.", "Doping only moves the Fermi level in the static crystal's bands, which is crude at 10²¹ per cm³. Phonon drag and polarons are left out, and whether the crystal can be so doped or so heated isn't calculated.", "The remaining notes are on the crystal's structure and ground state.", "In a wide-gap oxide of Ti, V, Nb, Ta, Mo or W, the gap in r²SCAN is typically 0 to 15% below the measured edge of absorption, by our tests."], "values": {"net_doping_per_cm3": [1e+18, 1e+19, 1e+20, 1e+21], "seebeck_coefficient_microvolt_per_K": {"300 K": [-579, -382, -194, -62], "600 K": [-675, -477, -282, -109], "900 K": [-732, -534, -337, -150]}, "seebeck_coefficient_with_scattering_by_density_of_states_microvolt_per_K": {"300 K": [-521, -324, -139, -10], "600 K": [-610, -412, -217, -44], "900 K": [-669, -471, -274, -87]}, "seebeck_coefficient_by_axis_microvolt_per_K": {"a": {"300 K": [-574, -377, -190, -56], "600 K": [-670, -472, -277, -107], "900 K": [-735, -537, -341, -160]}, "b": {"300 K": [-575, -377, -190, -53], "600 K": [-664, -466, -271, -94], "900 K": [-719, -521, -324, -137]}, "c": {"300 K": [-582, -385, -198, -68], "600 K": [-682, -484, -289, -117], "900 K": [-737, -538, -342, -154]}}, "conductivity_over_relaxation_time_1e18_per_ohm_m_s": {"300 K": [0.015, 0.14, 1.4, 10], "600 K": [0.011, 0.11, 1.1, 8.0], "900 K": [0.0073, 0.073, 0.71, 5.6]}, "conductivity_over_relaxation_time_by_axis_1e18_per_ohm_m_s": {"a": {"300 K": [0.0069, 0.068, 0.65, 4.4], "600 K": [0.005, 0.049, 0.48, 3.4], "900 K": [0.0033, 0.033, 0.32, 2.5]}, "b": {"300 K": [0.013, 0.13, 1.3, 8.6], "600 K": [0.0095, 0.094, 0.91, 6.3], "900 K": [0.006, 0.059, 0.58, 4.3]}, "c": {"300 K": [0.023, 0.23, 2.3, 18], "600 K": [0.019, 0.18, 1.8, 14], "900 K": [0.013, 0.13, 1.2, 10]}}, "fermi_level_above_the_conduction_band_bottom_eV": {"300 K": [-0.11, -0.05, 0.02, 0.15], "600 K": [-0.29, -0.17, -0.04, 0.12], "900 K": [-0.5, -0.32, -0.14, 0.06]}, "conductivity_mass_in_electron_masses": {"300 K": [1.9, 1.9, 2.0, 2.7], "600 K": [2.6, 2.6, 2.7, 3.5], "900 K": [3.9, 3.9, 4.0, 5.0]}, "seebeck_mass_in_electron_masses": {"300 K": [1.9, 1.9, 2.0, 2.1], "600 K": [2.0, 2.0, 2.0, 2.0], "900 K": [2.1, 2.1, 2.1, 2.0]}, "highest_power_factor_over_relaxation_time_1e10_W_per_m_K2_s": {"300 K": 5.7, "600 K": 12, "900 K": 13}, "doping_at_that_power_factor_per_cm3": {"300 K": 2e+20, "600 K": 4e+20, "900 K": 6e+20}, "seebeck_coefficient_at_that_power_factor_microvolt_per_K": {"300 K": -139, "600 K": -171, "900 K": -186}, "gap_of_these_bands_eV": 3.93}, "structure": {"cell": {"a": 7.351, "b": 8.407, "c": 5.659}, "sites": [["Y", "4g", 0.1411, 0.3296, 0], ["Al", "4e", 0, 0, 0.243], ["Ti", "4h", 0.1236, 0.6464, 0.5], ["O", "4f", 0, 0.5, 0.2775], ["O", "4g", 0.1599, 0.0583, 0], ["O", "4h", 0.1496, 0.0723, 0.5], ["O", "8i", 0.1084, 0.7945, 0.2511]], "relaxed_in": "r²SCAN", "starting_structure": "a guess, made by putting other elements into another crystal's structure, and relaxing or resizing it with learned potentials"}, "ground_state": {"method": "r²SCAN", "program": "dft", "energy_above_hull_meV_per_atom": 0, "magnetic_order": "none"}, "notes_on_the_results": {"notes": ["The bands have a gap of 3.93 eV, against a gap of 3.93 eV without spin–orbit coupling.", "Within 0.3 eV of their bottom, the conduction bands have minima at Γ (one valley).", "The sums count the calculated bands' states within 1.2 eV of the band edges, with BoltzTraP2's limit on the Fermi function's argument (fd._FD_XMAX) set to 60. For the second set, our script finds the mean squared velocity at each energy in bins of 0.005 meV, on up to eight randomly shifted k-meshes.", "BoltzTraP2 interpolated the bands from 189 k-points that symmetry leaves distinct, and misses further points near the edges by about 1 meV. The crystal's lattice planes lie up to 8.4 Å apart, so each k-point near a band edge was put on a line of 12 across the zone, at right angles to those planes. As a check, the sums were repeated with lines of half as many, and with a Fourier series that is smoother from one line to the next, each time with other random shifts. That changes the given tables of Seebeck coefficients and conductivities by 4% or less, with a coefficient's size taken as at least 86 μV/K and at most 500."]}, "run_times": {"this_property": ["r²SCAN+SOC single point with band energies, 2 runs (32 atoms, 24 k-points): 30 s (bands at 68 k-points) and 49 s (bands at 30 k-points) on 16 vCPUs.", "r²SCAN+SOC single point with band energies (32 atoms, 24 k-points, bands at 137 k-points): 2.9 min on 16 vCPUs (Intel Xeon).", "BoltzTraP2, band interpolation and Boltzmann transport, 3 runs (32 atoms, 32 bands): from 29 s to 32 s (both of those: 189 irreducible k-points) on 4 vCPUs (AMD EPYC), summing to 92 s.", "BoltzTraP2, band interpolation and search for valleys (32 atoms, 32 bands, 58 irreducible k-points): 2 s on 4 vCPUs (AMD EPYC).", "Together these used 73 vCPU-minutes."]}}